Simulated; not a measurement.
{"formula": "CaPdAu4", "space_group": "F-43m", "property": "plasma frequency and Fermi velocity", "method": {"name": "r²SCAN", "program": "The DFT code and BoltzTraP2 26.3.1", "known_error": "In our tests on 28 metals, its plasma frequencies missed the measured ones by 13% in the median and were mostly too high, most of all in the magnets Fe and FeSn, at 1.7 and 2.6 times the measured."}, "notes": ["BoltzTraP2 interpolated the bands from 413 irreducible k-points. The sums over the Fermi surface are at 300 K, without spin–orbit coupling. The plasma frequency is Drude's, unscreened. All electrons are taken to have one mean free path λ, which isn't calculated. Correlations that make electrons heavier are left out."], "structure": {"cell": {"a": 7.738}, "sites": [["Ca", "4a", 0, 0, 0], ["Pd", "4c", 0.25, 0.25, 0.25], ["Au", "16e", 0.6246, 0.6246, 0.6246]], "relaxed_in": "r²SCAN", "starting_structure": "a calculated one from the Alexandria database"}, "values": {"plasma_frequency_eV": 4.65, "rms_fermi_velocity_1e5_m_per_s": 8.39, "resistivity_times_mean_free_path_1e-16_ohm_m2": 19.3}, "ground_state": {"method": "r²SCAN", "program": "dft", "energy_above_hull_meV_per_atom": 51, "magnetic_order": "none"}, "notes_on_the_results": {"notes": ["On their own k-mesh, these sums have 0.23 states per eV and atom at the Fermi level."]}, "run_times": {"this_property": ["r²SCAN single point with band energies, 6 runs (6 atoms, 7×7×7 k-mesh): from 13 s (bands at 35 k-points) to 53 s (bands at 320 k-points) on 4 vCPUs (AMD EPYC), summing to 3.1 min.", "r²SCAN single point with band energies (6 atoms, 7×7×7 k-mesh, bands at 413 k-points): 8 s on 16 vCPUs (AMD EPYC).", "BoltzTraP2, band interpolation and Boltzmann transport, 4 runs (6 atoms, 3 bands): from 6 s (35 irreducible k-points) to 10 s (165 irreducible k-points) on 4 vCPUs (AMD EPYC), summing to 30 s.", "Together these used 17 vCPU-minutes."]}}